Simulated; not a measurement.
{"formula": "AgSnF5", "space_group": "C2/c", "property": "large polarons", "method": {"name": "r²SCAN, by Fröhlich's model and Feynman's solution of it, from the band masses, the Born charges and the vibrations at Γ", "program": "dft", "known_error": "In our tests on six simple semiconductors and halides, the electrons' coupling lay within 20% of the value that follows from measurements in five (listed by Devreese, arXiv:cond-mat/0004497) and was half of it in CuCl (whose measured phonon we took from memory), and holes, edges of d or f bands and compounds of Pb, Bi or Po weren't tested."}, "notes": ["Spin–orbit coupling is left out. Where an edge is made of the levels of Sn, other than s levels, it can change that carrier's mass severalfold, and the other values change with the mass.", "Masses are in electron masses, at the polar phonons' energy from each band edge, and α is the Fröhlich coupling. The model leaves out short-range forces, which can trap a carrier whatever its α.", "Here k is in the reciprocal vectors of the cell that is given.", "The remaining notes are on the crystal's structure and ground state.", "r²SCAN puts Cu's and Ag's filled d levels too high, so such a compound's gap is typically 1 to 2 eV too narrow, and can close."], "caution": "Some of these results are doubtful; see the notes after them.", "structure": {"cell": {"a": 9.196, "b": 6.722, "c": 8.168, "beta": 113.82}, "sites": [["Ag", "4e", 0, 0.5148, 0.25], ["Sn", "4a", 0, 0, 0], ["F", "4e", 0, 0.9694, 0.25], ["F", "8f", 0.0455, 0.2842, 0.503], ["F", "8f", 0.2248, 0.0607, 0.1089]], "relaxed_in": "r²SCAN", "starting_structure": "a calculated one from the Open Quantum Materials Database"}, "values": {"electron_frohlich_coupling": null, "electron_polaron_binding_meV": null, "electron_polaron_mass_m_e": null, "hole_frohlich_coupling": null, "hole_polaron_binding_meV": null, "hole_polaron_mass_m_e": null, "mean_longitudinal_polar_phonon_meV": null}, "ground_state": {"method": "r²SCAN", "program": "dft", "energy_above_hull_meV_per_atom": 2, "magnetic_order": "none"}, "notes_on_the_results": {"notes": ["A vibration at Γ is too near zero to tell whether the crystal would distort. It lies at 22i cm⁻¹, and its kinetic energy is 98% F.", "ε∞ is 2.35. What follows is for the undistorted crystal, and leaves out any vibration that stays imaginary with the long wave's own field. By the others, 1/ε∞ − 1/ε₀, as a mean over directions, is 0.259. The longitudinal polar modes that screen most lie between 12 and 78 meV. One mean stands for them only roughly. Of all this, only ε∞ counts as a value.", "Electrons, at Γ: the conductivity mass is 0.53, and α uses ⟨√m⟩² = 0.53. Summed over the polar modes, α is 4.05, and with a mean phonon of 33 meV the length √(ħ/2mω) is 14.8 Å. The polaron is bound by 141 meV, and its mass is 1.4. None of these numbers for the electrons counts as a value, since the crystal may distort.", "Holes, at Γ: the conductivity mass is 6.2, and α uses ⟨√m⟩² = 7.8. Summed over the polar modes, α is 15.81, and with a mean phonon of 33 meV the length √(ħ/2mω) is 3.8 Å. The polaron is bound by 983 meV, and its mass is 18000. With the band's anisotropy, the coupling is taken to add to the polaron's mass as α = 20.04 would in a round band. By direction and band, the masses run from about 2.9 to 34 or more, so one mass stands for them only roughly. The polaron's binding and mass are unsure, since so strongly coupled a carrier may well trap itself and hop, which a large polaron's model doesn't describe. None of these numbers for the holes counts as a value, since the crystal may distort, and since in r²SCAN another valley at a point near k = (0.5, 0.49, 0.01), or a flat stretch of the band, lies within 0.05 eV of their edge, and the model leaves that out.", "The remaining notes are on the crystal's structure and ground state.", "The crystal's relaxation moved far from the starting structure."]}, "run_times": {"this_property": ["r²SCAN DFPT Γ-point phonons, permittivity and Born charges with their ground state (14 atoms, 75 k-points, further k-points of its own for the field's response): 92 s on 16 vCPUs (Intel Xeon).", "r²SCAN single point with band energies (14 atoms, 48 k-points, bands at 105 k-points): 28 s on 16 vCPUs (Intel Xeon).", "r²SCAN single point with band energies, 3 runs (14 atoms, 48 k-points, bands at 7 k-points): 7 to 11 s each on 4 vCPUs (Intel Xeon), summing to 25 s.", "Together these used 34 vCPU-minutes."]}}